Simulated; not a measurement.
{"formula": "LaMgCrSnO6", "space_group": "Pc", "property": "refractive index and optical absorption", "method": {"name": "r²SCAN+U by independent particles, moved to HSE06's gap, without excitons, local fields, phonons or spin–orbit coupling", "program": "dft", "known_error": "We have no test on magnets, and in our tests on 54 other crystals with direct gaps over 1.2 eV, it missed the refractive index measured below the gap by 3% on average."}, "notes": ["In a magnet one shift for all transitions is crude, and those within an ion's own shell, which colour many such crystals, are missing. r²SCAN+U misplaces the f levels of La, so the transitions from or to them are unreliable.", "The onsets share the error of HSE06's gap. In our tests on 44 magnetic insulators of 3d metals, HSE06 missed the measured gap, mostly an edge of absorption, by 0.7 eV on average, and was usually too wide.", "The remaining notes are on the crystal's structure and ground state.", "In our tests on oxides, the gap in r²SCAN with a U missed measured ones by 0.5 eV on average, and was about as often too wide as too narrow.", "r²SCAN+U can choose the wrong magnetic order, or give one to a crystal that really has none."], "caution": "The crystal's structure or ground state is in some doubt; see the notes after the results.", "values": {"refractive_index_at_long_wavelengths": 2.02, "electronic_permittivity": 4.08, "refractive_index_at_589_nm": 2.06, "refractive_index_at_589_nm_by_polarisation": {"perpendicular to the ab plane": 2.05, "along b": 2.06, "along a": 2.07}, "birefringence_at_long_wavelengths": 0.018, "birefringence_at_589_nm": 0.017, "abbe_number": 37, "onset_of_direct_absorption_at_1_per_μm_eV": 4.5, "onset_above_band_gap_eV": 0.41, "onset_of_direct_absorption_at_10_per_μm_eV": 5.95, "direct_absorption_at_589_nm_per_μm": 0, "efficiency_of_an_ideal_solar_cell_0.5_μm_thick_by_direct_absorption_percent": 0.0}, "structure": {"cell": {"a": 5.387, "b": 5.569, "c": 9.408, "beta": 124.41}, "sites": [["La", "2a", 0, 0.2139, 0], ["Mg", "2a", 0.4596, 0.3095, 0.5002], ["Cr", "2a", 0.2392, 0.2512, 0.7489], ["Sn", "2a", 0.7409, 0.2491, 0.2526], ["O", "2a", 0.0301, 0.4744, 0.8101], ["O", "2a", 0.1163, 0.0524, 0.3125], ["O", "2a", 0.3989, 0.4826, 0.187], ["O", "2a", 0.4849, 0.0584, 0.6874], ["O", "2a", 0.5736, 0.3038, 0.9952], ["O", "2a", 0.8531, 0.2242, 0.5032]], "relaxed_in": "r²SCAN+U (U = 1 eV on Cr)", "starting_structure": "a calculated one from the Alexandria database"}, "ground_state": {"method": "r²SCAN+U", "program": "dft", "energy_above_hull_meV_per_atom": 136, "magnetic_order": "ferromagnetic", "kind_of_order_is_decided_in_this_method": false}, "notes_on_the_results": {"notes": ["Every transition is moved up by 1.36 eV, which makes the least direct gap 4.09 eV, as in HSE06. That is also its band gap.", "The transition across r²SCAN+U's least direct gap, at Γ, is forbidden or nearly so: its Kane energy 2|p|²/m is under 0.01 eV. The first transition at that point whose mean Kane energy is 1 eV or more lies 2.09 eV higher.", "Direct absorption that is under 1 per μm, but can still matter in a thick piece, begins at the least direct gap of 4.09 eV.", "The polarisations' onsets lie close together: their spread, from where one reaches 1 per μm to where all do, is 0.05 eV.", "Up to 11 eV, the mean ε₂, smoothed by 0.1 eV, has peaks of 4.9 at 6.9 eV, 5.2 at 7.8 eV and 4.9 at 9.7 eV.", "The remaining notes are on the crystal's structure and ground state.", "The magnetic order is undecided, since the lowest states are too close to rank with confidence.", "The gap depends on the order: in r²SCAN+U and on the same k-points, another state, with opposed spins and no net moment, has a gap that is 0.26 eV wider."]}, "run_times": {"this_property": ["HSE06 single point with band energies (20 atoms, 36 k-points, bands at 8 k-points, spin-polarised): 72 s on 16 vCPUs (AMD EPYC).", "r²SCAN+U single point with independent-particle optics (20 atoms, 192 k-points, 176 bands, k·p interpolation between the k-points, spin-polarised): 2.0 min on 16 vCPUs (AMD EPYC).", "r²SCAN+U single point with independent-particle optics (20 atoms, 192 k-points, 1 k-point for the optics, 64 empty bands, spin-polarised): 90 s on 16 vCPUs (AMD EPYC).", "Together these used 75 vCPU-minutes."]}}